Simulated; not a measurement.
{"material": "amorphous Zn₄₈Al₃₈Sn₁₄ oxide", "family": "amorphous oxide semiconductors", "design": {"base": "Zn", "second": "Sn", "second_percent": 14, "third": "Al", "third_percent": 38, "fourth": null, "fourth_percent": 0}, "nominal_atomic_percent": {"Al": 16.31, "O": 57.08, "Sn": 6.01, "Zn": 20.6}, "method": "One cell of this glass, which learned potentials quenched from the melt and DFT then relaxed. One cell's values scatter about the glass's. Springs kept the hot anions from pairing. So fast a quench leaves more disorder than a real glass has, and the composition may really crystallise or unmix. VASP then calculated the cells in r²SCAN+rVV10 at one k-point, without spin. A cell counts as relaxed if no force is over 0.15 eV/Å. A learned potential proposes how the ions follow a strain or a field, and directions in which it slides are pinned. That can leave one cell's modulus a fifth too high. The moduli are Voigt's averages, an upper bound. Neighbours are counted within 1.32 times the cation's usual distance to its three nearest anions, and their means are over the cations. The mean bond length averages each kind of bond's median. The formation energy is from the elements' crystals and molecules, whose runs had their own cutoff and k-meshes, with no correction. The electrons' responses are plain r²SCAN's. The spectrum is of independent electrons on a finer mesh, with the empty bands raised by HSE06's shift. Tauc's line is fitted where α is 30,000 to 200,000 per cm, and no gap is given where it ends well below the cells' lowest transitions. The index is at 633 nm, from ε∞ in a finite field, with that spectrum's dispersion.", "check_against_measurements": {"summary": "Against measurements on dense films and bulk glasses of oxides and oxynitrides, this method's mean error, and its root-mean-square error in a change, were: density 1% low and 5% (45 cases); Young's modulus 18% low and 21% (29 cases); index 1% high and 3% (34 cases); dielectric constant κ 3% low and 37% (76 cases); Tauc gap 13% low and 23% (31 cases, and 1 with no value). Over amorphous materials of all sorts, they were 1% high and 2% for 50 bond lengths, and 1% high and 13% for 53 coordination numbers. No formation energy or thermal conductivity was compared.", "properties": {"density": {"bar": "met", "least_change_taken_as_resolved": "12%"}, "Young's modulus": {"bar": "missed, with an error in a change of 21% (23% among films), against a bar of 11% and 64% for predicting no change", "least_change_taken_as_resolved": "26%"}, "refractive index": {"bar": "missed, with an error in a change of 4.1% among films, against a bar of 3.5% and 19% for predicting no change", "least_change_taken_as_resolved": "7%"}, "dielectric constant κ": {"bar": "missed, with an error in a change of 37% (45% among films), against a bar of 15% and 90% for predicting no change", "least_change_taken_as_resolved": "57%"}, "mean bond length": {"bar": "missed, with an error in a change of 2.7% among films, against a bar of 2% and 22% for predicting no change", "least_change_taken_as_resolved": "4%"}, "mean coordination number": {"bar": "missed, with an error in a change of 13% (15% among films), against a bar of 10% and 69% for predicting no change", "least_change_taken_as_resolved": "17%"}}}, "atoms_in_the_cell": {"Al": 16, "O": 56, "Sn": 6, "Zn": 20}, "density_g_per_cm3": 5.033, "youngs_modulus_gpa": 137.163, "mean_coordination": 4.714, "mean_bond_length_angstrom": 1.949, "formation_energy_ev_per_atom": -2.289, "static_dielectric_constant": 13.013, "refractive_index": 1.897, "bulk_modulus_gpa": 119.413, "shear_modulus_gpa": 52.41, "electronic_dielectric_constant": 3.49, "hse06_gap_between_levels_at_gamma_ev": 3.259, "failures": [], "structure_from_the_learned_potential": {"cubic_cell_side_angstrom": 10.346, "positions_angstrom": {"Al": [[8.525, 3.155, 3.503], [9.477, 7.427, 7.122], [6.314, 5.571, 0.394], [10.161, 9.016, 9.523], [1.306, 1.136, 9.975], [2.263, 4.238, 0.31], [5.412, 3.215, 2.861], [2.784, 6.671, 2.212], [10.13, 4.919, 8.988], [3.252, 9.182, 10.319], [7.199, 5.949, 2.807], [4.772, 2.936, 9.982], [3.611, 9.047, 5.072], [1.377, 6.966, 5.054], [9.22, 0.685, 5.595], [8.034, 3.385, 0.198]], "O": [[10.04, 0.419, 9.974], [1.343, 7.126, 3.233], [4.475, 4.157, 4.103], [9.374, 2.237, 4.725], [4.675, 4.857, 6.803], [2.552, 5.666, 5.315], [6.906, 2.512, 3.579], [5.327, 9.359, 4.412], [6.308, 7.056, 1.508], [6.267, 3.892, 9.824], [1.478, 2.672, 0.432], [0.275, 8.054, 0.622], [3.485, 10.33, 6.417], [7.557, 1.508, 0.04], [9.75, 6.572, 8.608], [10.083, 6.734, 5.61], [8.306, 4.87, 3.76], [6.724, 9.671, 7.671], [0.89, 5.237, 10.324], [0.562, 4.296, 3.432], [10.035, 9.036, 7.635], [4.376, 9.042, 8.942], [4.883, 1.337, 9.343], [2.776, 9.604, 3.483], [7.656, 4.416, 6.829], [4.642, 2.417, 1.357], [6.469, 6.582, 4.352], [5.711, 1.698, 6.468], [7.74, 7.31, 6.824], [1.529, 1.283, 8.238], [0.732, 4.194, 7.655], [2.548, 2.999, 5.985], [8.628, 7.177, 2.675], [8.931, 2.835, 1.771], [8.341, 8.767, 9.781], [5.869, 6.447, 9.175], [4.055, 7.158, 3.366], [2.894, 4.973, 1.793], [4.56, 9.775, 1.286], [4.643, 1.603, 3.714], [6.127, 4.652, 2.013], [2.298, 0.189, 0.762], [2.05, 8.382, 5.787], [2.996, 7.626, 0.775], [4.641, 7.717, 6.159], [9.198, 3.452, 9.248], [9.951, 10.23, 2.649], [8.018, 9.919, 4.952], [8.107, 5.326, 0.516], [1.753, 9.059, 9.082], [2.593, 6.358, 8.179], [3.45, 3.921, 9.362], [6.962, 9.888, 2.309], [1.963, 2.156, 3.172], [8.748, 1.356, 7.21], [0.599, 0.43, 5.674]], "Sn": [[4.642, 5.979, 5.053], [4.982, 0.252, 7.727], [3.301, 0.882, 2.435], [1.557, 9.861, 7.161], [5.459, 8.486, 2.575], [2.661, 4.569, 7.281]], "Zn": [[8.937, 0.742, 1.296], [8.887, 7.144, 0.641], [1.587, 6.981, 9.747], [10.274, 2.424, 7.872], [2.488, 4.164, 3.698], [1.03, 8.998, 2.338], [6.01, 0.631, 0.732], [8.58, 9.035, 3.235], [7.355, 2.616, 6.667], [0.518, 2.954, 2.054], [4.293, 2.496, 5.448], [10.024, 5.918, 3.16], [6.272, 4.966, 7.964], [1.092, 2.172, 4.941], [4.24, 7.286, 8.075], [6.669, 8.594, 5.814], [8.065, 5.739, 5.528], [7.023, 7.932, 8.664], [6.47, 0.671, 4.039], [8.11, 0.347, 8.815]]}}, "structure_relaxed_by_dft": {"cubic_cell_side_angstrom": 10.337, "positions_angstrom": {"Al": [[8.505, 3.146, 3.503], [9.46, 7.428, 7.121], [6.302, 5.563, 0.395], [10.154, 9.022, 9.522], [1.311, 1.143, 9.971], [2.26, 4.235, 0.308], [5.401, 3.207, 2.86], [2.784, 6.663, 2.211], [10.111, 4.909, 8.976], [3.251, 9.172, 10.304], [7.197, 5.939, 2.802], [4.763, 2.936, 9.97], [3.612, 9.042, 5.064], [1.374, 6.964, 5.046], [9.214, 0.673, 5.593], [8.02, 3.381, 0.201]], "O": [[10.036, 0.431, 9.969], [1.344, 7.116, 3.227], [4.478, 4.154, 4.105], [9.354, 2.221, 4.716], [4.675, 4.869, 6.807], [2.556, 5.672, 5.312], [6.89, 2.511, 3.588], [5.323, 9.352, 4.402], [6.303, 7.039, 1.512], [6.261, 3.888, 9.819], [1.486, 2.669, 0.445], [0.28, 8.047, 0.619], [3.488, 10.325, 6.408], [7.539, 1.513, 0.038], [9.724, 6.56, 8.602], [10.07, 6.745, 5.606], [8.3, 4.859, 3.75], [6.721, 9.658, 7.663], [0.883, 5.227, 10.311], [0.57, 4.29, 3.453], [10.025, 9.03, 7.639], [4.371, 9.037, 8.929], [4.864, 1.336, 9.334], [2.774, 9.592, 3.476], [7.66, 4.409, 6.816], [4.629, 2.416, 1.354], [6.468, 6.58, 4.347], [5.702, 1.697, 6.466], [7.725, 7.298, 6.827], [1.54, 1.287, 8.234], [0.726, 4.195, 7.643], [2.539, 3.005, 5.97], [8.625, 7.164, 2.667], [8.913, 2.837, 1.773], [8.334, 8.775, 9.782], [5.86, 6.446, 9.176], [4.05, 7.154, 3.367], [2.894, 4.966, 1.789], [4.556, 9.76, 1.28], [4.637, 1.599, 3.707], [6.122, 4.639, 2.014], [2.297, 0.184, 0.76], [2.055, 8.378, 5.779], [3.001, 7.618, 0.774], [4.638, 7.716, 6.152], [9.181, 3.444, 9.239], [9.948, 10.222, 2.641], [8.015, 9.895, 4.951], [8.095, 5.32, 0.525], [1.754, 9.054, 9.074], [2.578, 6.361, 8.168], [3.441, 3.923, 9.346], [6.963, 9.88, 2.303], [1.965, 2.154, 3.175], [8.742, 1.348, 7.199], [0.604, 0.428, 5.673]], "Sn": [[4.647, 5.974, 5.048], [4.985, 0.249, 7.719], [3.296, 0.884, 2.426], [1.565, 9.854, 7.155], [5.459, 8.478, 2.566], [2.653, 4.576, 7.262]], "Zn": [[8.917, 0.74, 1.295], [8.88, 7.132, 0.629], [1.574, 6.977, 9.736], [10.26, 2.419, 7.869], [2.496, 4.145, 3.7], [1.045, 8.998, 2.337], [5.999, 0.624, 0.721], [8.584, 9.018, 3.23], [7.352, 2.61, 6.641], [0.51, 2.946, 2.069], [4.276, 2.47, 5.443], [10.022, 5.904, 3.136], [6.282, 4.967, 7.955], [1.072, 2.186, 4.937], [4.237, 7.272, 8.07], [6.655, 8.572, 5.802], [8.074, 5.732, 5.515], [7.015, 7.933, 8.666], [6.471, 0.668, 4.041], [8.105, 0.353, 8.804]]}}, "run_times": ["melt and quench on the learned potential PET-MAD-S 1.6 (with VASP's single points, to correct its pressure), 6 runs (98 to 100 atoms): 2,254 to 7,381 s each on 16 vCPUs (AMD EPYC, Intel Xeon).", "r²SCAN+rVV10 relaxation in VASP, 6 runs (98 to 100 atoms): 510 to 1,682 s each on 16 vCPUs (AMD EPYC, Intel Xeon).", "r²SCAN response to a field in VASP, 4 runs (98 to 100 atoms): 1,244 to 2,289 s each on 16 vCPUs (AMD EPYC, Intel Xeon).", "r²SCAN+rVV10 force constants in VASP, 4 runs (98 to 100 atoms): 633 to 1,432 s each on 16 vCPUs (AMD EPYC).", "r²SCAN+rVV10 elastic constants in VASP, 6 runs (98 to 100 atoms): 1,764 to 3,146 s each on 16 vCPUs (AMD EPYC, Intel Xeon).", "HSE06 levels in VASP, 4 runs (98 to 100 atoms): 141 to 216 s each on 16 vCPUs (AMD EPYC, Intel Xeon).", "r²SCAN optical spectrum in VASP, 4 runs (98 to 100 atoms): 1,341 to 2,656 s each on 16 vCPUs (AMD EPYC)."]}